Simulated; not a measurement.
{"material": "YPd2Ga", "space_group": "Pnma (62)", "method": "Plane-wave PAW DFT in our DFT code, on a perfect, fully ordered crystal, which may really be disordered, or stable only at another pressure or temperature. The main method, r²SCAN, relaxed it at 0 K within its space group, and searched its primitive cell for a lower electronic or magnetic state. Its Fermi surface is in r²SCAN, PBEsol, LAK (the meta-GGA of Lebeda, Aschebrock and Kümmel), HSE06 and r²SCAN with spin–orbit coupling, all from that structure and any moments, with no further search. Spin–orbit coupling is left out unless it's named. The interpolated bands were cut into sheets at a row of energies, for a thermal mean at 295 K, and Chambers's formula was summed over the electrons' semiclassical orbits on them, without magnetic breakdown. Except in any section on phonons, the scattering isn't calculated. Every state is assumed to have either the same mean free path λ or the same relaxation time, whose size then cancels from the weak-field Hall coefficient. In r²SCAN, PBEsol, LAK, HSE06 and r²SCAN with spin–orbit coupling the sheets are the program's coarser ones, since the run with the usual ones failed. The Hall tensors for assumed scattering in r²SCAN, PBEsol, LAK, HSE06 and r²SCAN with spin–orbit coupling, at 295 K, and any bands' parts of them, come instead from further runs, in which our own code summed the weak-field limit of Chambers's formula over the sheets' triangles, with no orbits. Those sheets were cut at the usual accuracy, though in PBEsol, LAK, HSE06 and r²SCAN with spin–orbit coupling without the program's optional refinement.", "definitions": "The Hall tensor R is that of E = (R B) × J, and is negative for electrons. Its mean is a third of its trace. The Hall density is 1/|eR|, from that mean, and counts the carriers only for a single round pocket. ρλ is the resistivity times an equal path, and its mean is that of the mean conductivity. The Hall mobility is the size of the mean R over the mean resistivity, so in an anisotropic metal it mixes directions. It's left out where the anisotropy is extreme, or puts it above the mobility for every choice of axes. The ballistic conductance is per area of the named plane. x lies along a, y in the plane of a and b, and z at right angles to both.", "tests": "Our tests, as shares of a Hall tensor's largest component (or of 0.5e-10 m³/C, if that is more), for assumed scattering: in the main method, finer meshes and sheets moved about 4,000 metals' tensors at 0 K by a median 0.3%, about one in 100 by over 10%, and the worst by 56%. Our own sum over the triangles stands in for the orbits where the usual sheets failed, where ρλ differs over tenfold between directions, or where the tensors at 0 and 295 K lie very far apart. In PBEsol, VASP with BoltzTraP2 repeated 131 cells of up to 8 atoms within a median 2.5% for equal paths and 5% for equal times, though a tenth were over about 20% off, and the worst 73%. The finer settings moved the mean transverse magnetoresistance at 100 T nm by a median 0.3% of itself and up to 20%, where it's over 0.001%. HSE06's k-mesh is twice as coarse as the others', and neither it nor the phonons' meshes were tested.", "lab_check": "Our Hall coefficients missed their lab check, which was fixed beforehand for equal paths. In 15 nonmagnetic compounds at room temperature, two of them silicides and none an aluminide, the main method's differed from the measured ones by a median 59%, with one sign wrong, and 5 of 14 elements' signs were wrong too. For equal times the compounds' differed by 57%, with no sign wrong. With the phonons' own scattering they differed by 39%, with no sign wrong, in the 14 that gave a value. Most of the measurements are of films or were read off figures, and three doubtful ones were left out. Other studies of three of our worst misses, which we looked for only afterwards, differ from those used by up to tenfold and lie nearer to ours, so these figures may overstate our errors up to twofold.", "series": ["Crystals in Pnma with 8 Pd, 4 Y and 4 X in the primitive cell: Hall coefficients"], "doubts": ["Some of these results are doubtful; see the notes after them."], "with_the_phonons'_scattering": "Its phonons weren't calculated, so its stability is unchecked too.", "Hall_coefficient_at_295_K_for_assumed_scattering_1e-10_m3_C": {"r²SCAN": {"equal_mean_free_paths": {"field along a": 1.55, "field along b": 3.4, "field along c": 3.84, "mean": 2.93}, "equal_relaxation_times": {"field along a": 0.876, "field along b": 2.36, "field along c": 2.64, "mean": 1.96}}, "PBEsol": {"equal_mean_free_paths": {"field along a": 1.77, "field along b": 2.87, "field along c": 3.31, "mean": 2.65}, "equal_relaxation_times": {"field along a": 1.42, "field along b": 2.44, "field along c": 2.17, "mean": 2.01}}, "LAK": {"equal_mean_free_paths": {"field along a": 1.53, "field along b": 3.0, "field along c": 4.18, "mean": 2.9}, "equal_relaxation_times": {"field along a": 0.686, "field along b": 2.23, "field along c": 3.06, "mean": 2.0}}, "HSE06": {"equal_mean_free_paths": {"field along a": 1.46, "field along b": 2.81, "field along c": 3.63, "mean": 2.63}, "equal_relaxation_times": {"field along a": 0.755, "field along b": 1.79, "field along c": 2.91, "mean": 1.82}}, "r²SCAN with spin–orbit coupling": {"equal_mean_free_paths": {"field along a": 1.55, "field along b": 3.52, "field along c": 4.07, "mean": 3.05}, "equal_relaxation_times": {"field along a": 0.963, "field along b": 2.42, "field along c": 2.68, "mean": 2.02}}}, "its_mean_for_equal_paths": {"sign": "All 5 methods with a value have it positive, though they share that assumption.", "range_across_methods_1e-10_m3_C": 0.42, "as_percent_of_their_mean_size": 15.0}, "from_that_mean": {"r²SCAN": {"sign": "as of holes", "Hall_density_1e22_per_cm3": 2.13, "Hall_density_per_atom": 0.388, "Hall_mobility_for_each_nm_of_path_cm2_V_s": 1.76}, "PBEsol": {"sign": "as of holes", "Hall_density_1e22_per_cm3": 2.35, "Hall_density_per_atom": 0.428, "Hall_mobility_for_each_nm_of_path_cm2_V_s": 1.59}, "LAK": {"sign": "as of holes", "Hall_density_1e22_per_cm3": 2.15, "Hall_density_per_atom": 0.391, "Hall_mobility_for_each_nm_of_path_cm2_V_s": 1.74}, "HSE06": {"sign": "as of holes", "Hall_density_1e22_per_cm3": 2.37, "Hall_density_per_atom": 0.431, "Hall_mobility_for_each_nm_of_path_cm2_V_s": 1.61}, "r²SCAN with spin–orbit coupling": {"sign": "as of holes", "Hall_density_1e22_per_cm3": 2.05, "Hall_density_per_atom": 0.373, "Hall_mobility_for_each_nm_of_path_cm2_V_s": 1.8}}, "by_band_in_r²SCAN_for_equal_paths": {"about": "The bands near the Fermi level, upwards in energy, but for those with next to no part. Two that a screw axis sticks together on a face of the zone count as one.", "bands": [{"percent_of_the_conductivity": 4.6, "part_of_the_mean_Hall_coefficient_1e-10_m3_C": 1.07}, {"percent_of_the_conductivity": 52.7, "part_of_the_mean_Hall_coefficient_1e-10_m3_C": 4.65}, {"percent_of_the_conductivity": 42.7, "part_of_the_mean_Hall_coefficient_1e-10_m3_C": -2.79}]}, "magnetoresistance": {"about": "The rise of the resistivity in a field, in % and to no finer than 0.001, for equal paths. It depends only on the field times the path. A mean is over fields and currents along x, y and z. These values have no lab check.", "transverse_mean": {"r²SCAN": {"100 T nm": 2.9, "1000 T nm": 63.0}, "PBEsol": {"100 T nm": 2.9, "1000 T nm": 65.0}, "LAK": {"100 T nm": 2.7, "1000 T nm": 61.0}, "HSE06": {"100 T nm": 2.6, "1000 T nm": 60.0}, "r²SCAN with spin–orbit coupling": {"100 T nm": 4.2, "1000 T nm": 80.0}}, "longitudinal_mean": {"r²SCAN": {"100 T nm": 1.6, "1000 T nm": 27.0}, "PBEsol": {"100 T nm": 1.5, "1000 T nm": 26.0}, "LAK": {"100 T nm": 1.5, "1000 T nm": 27.0}, "HSE06": {"100 T nm": 1.3, "1000 T nm": 25.0}, "r²SCAN with spin–orbit coupling": {"100 T nm": 1.4, "1000 T nm": 20.0}}, "in_r²SCAN_at_100_T_nm": {"field along x": {"current along x": 2.2, "current along y": 2.3, "current along z": 3.3}, "field along y": {"current along x": 3.6, "current along y": 0.77, "current along z": 1.8}, "field along z": {"current along x": 4.4, "current along y": 1.8, "current along z": 1.7}}}, "Fermi_surface": {"r²SCAN": {"rho_lambda_1e-16_ohm_m2": {"along a": 21.4, "along b": 11.2, "along c": 22.3, "mean": 16.6}, "mean_speed_1e5_m_s": 4.29, "ballistic_conductance_1e15_S_m2": {"(001)": 0.37, "(100)": 0.373, "(010)": 0.568, "(110)": 0.499, "(101)": 0.376, "(011)": 0.466, "(111)": 0.446}}, "PBEsol": {"rho_lambda_1e-16_ohm_m2": {"along a": 21.1, "along b": 11.5, "along c": 22.3, "mean": 16.7}, "mean_speed_1e5_m_s": 4.03, "ballistic_conductance_1e15_S_m2": {"(001)": 0.367, "(100)": 0.374, "(010)": 0.56, "(110)": 0.497, "(101)": 0.379, "(011)": 0.461, "(111)": 0.445}}, "LAK": {"rho_lambda_1e-16_ohm_m2": {"along a": 21.3, "along b": 11.3, "along c": 22.6, "mean": 16.7}, "mean_speed_1e5_m_s": 4.3, "ballistic_conductance_1e15_S_m2": {"(001)": 0.367, "(100)": 0.376, "(010)": 0.568, "(110)": 0.498, "(101)": 0.374, "(011)": 0.463, "(111)": 0.443}}, "HSE06": {"rho_lambda_1e-16_ohm_m2": {"along a": 19.5, "along b": 11.3, "along c": 22.6, "mean": 16.3}, "mean_speed_1e5_m_s": 4.92, "ballistic_conductance_1e15_S_m2": {"(001)": 0.371, "(100)": 0.401, "(010)": 0.569, "(110)": 0.51, "(101)": 0.385, "(011)": 0.466, "(111)": 0.452}}, "r²SCAN with spin–orbit coupling": {"rho_lambda_1e-16_ohm_m2": {"along a": 22.0, "along b": 11.3, "along c": 22.9, "mean": 16.9}, "mean_speed_1e5_m_s": 4.2, "ballistic_conductance_1e15_S_m2": {"(001)": 0.357, "(100)": 0.364, "(010)": 0.56, "(110)": 0.493, "(101)": 0.365, "(011)": 0.461, "(111)": 0.44}}}, "at_0_K": {"Hall_coefficient_1e-10_m3_C": {"r²SCAN": {"equal_mean_free_paths": {"field along a": 2.49, "field along b": 4.22, "field along c": 4.7, "mean": 3.8}, "equal_relaxation_times": {"field along a": 1.19, "field along b": 2.97, "field along c": 2.77, "mean": 2.31}}}, "largest_change_of_a_component_with_finer_meshes_and_sheets_in_r²SCAN": {"equal_mean_free_paths": {"1e-10_m3_C": 0.02, "percent_of_the_largest_component": 0.4}, "equal_relaxation_times": {"1e-10_m3_C": 0.015, "percent_of_the_largest_component": 0.5}}}, "copper_calculated_likewise": {"Hall_coefficient_at_295_K_1e-10_m3_C": {"with_the_phonons'_scattering": {"r²SCAN": -0.399, "PBEsol": -0.389, "RPBE": -0.477}, "equal_mean_free_paths": {"r²SCAN": -0.357, "PBEsol": -0.358, "LAK": -0.35, "HSE06": -0.375}, "equal_relaxation_times": {"r²SCAN": -0.452, "PBEsol": -0.453, "LAK": -0.444, "HSE06": -0.472}}, "transverse_magnetoresistance_at_100_T_nm_percent": {"r²SCAN": 0.027, "PBEsol": 0.027, "LAK": 0.027, "HSE06": 0.028}}, "structure_in_r²SCAN": {"conventional_cell": {"lengths_A": [7.3595, 7.0976, 5.5758], "angles_deg": [90.0, 90.0, 90.0]}, "primitive_vectors_A": [[7.3595, 0.0, 0.0], [0.0, 7.0976, 0.0], [0.0, 0.0, 5.5758]], "fractional_sites": [["Y", 0.0298, 0.25, 0.1437], ["Y", 0.4702, 0.75, 0.6437], ["Y", 0.9702, 0.75, 0.8563], ["Y", 0.5298, 0.25, 0.3563], ["Pd", 0.1813, 0.052, 0.5906], ["Pd", 0.3187, 0.948, 0.0906], ["Pd", 0.8187, 0.552, 0.4094], ["Pd", 0.6813, 0.448, 0.9094], ["Pd", 0.8187, 0.948, 0.4094], ["Pd", 0.6813, 0.052, 0.9094], ["Pd", 0.1813, 0.448, 0.5906], ["Pd", 0.3187, 0.552, 0.0906], ["Ga", 0.3827, 0.25, 0.858], ["Ga", 0.1173, 0.75, 0.358], ["Ga", 0.6173, 0.75, 0.142], ["Ga", 0.8827, 0.25, 0.642]]}, "notes_on_the_results": {"doubts": ["In HSE06 the program warned of a possible lower state, with a gap or unpaired spins, though true metals can get that warning too. None was searched for."]}, "run_times": ["r²SCAN relaxation of the crystal, with a search for lower electronic states, in our DFT code (16 atoms): 319 s on 32 vCPUs (AMD EPYC).", "r²SCAN Fermi sheets at 295 K, with their orbits in a magnetic field, in our DFT code, in which at least one calculation stopped for want of memory: 137 s on 16 vCPUs (AMD EPYC).", "r²SCAN Fermi sheets at 295 K, with their orbits in a magnetic field, in our DFT code (16 atoms): 90 s on 16 vCPUs (Intel Xeon).", "r²SCAN Fermi sheets at 0 K, with their orbits in a magnetic field, in our DFT code, 2 runs (16 atoms): 85 to 186 s each on 16 vCPUs (Intel Xeon).", "PBEsol Fermi sheets at 295 K, with their orbits in a magnetic field, in our DFT code, in which at least one calculation stopped for want of memory: 530 s on 16 vCPUs (Intel Xeon).", "PBEsol Fermi sheets at 295 K, with their orbits in a magnetic field, in our DFT code (16 atoms): 77 s on 16 vCPUs (Intel Xeon).", "LAK Fermi sheets at 295 K, with their orbits in a magnetic field, in our DFT code, in which at least one calculation stopped for want of memory: 154 s on 16 vCPUs (AMD EPYC).", "LAK Fermi sheets at 295 K, with their orbits in a magnetic field, in our DFT code (16 atoms): 143 s on 16 vCPUs (Intel Xeon).", "HSE06 Fermi sheets at 295 K, with their orbits in a magnetic field, in our DFT code, in which at least one calculation stopped for want of memory: 402 s on 16 vCPUs (Intel Xeon).", "HSE06 Fermi sheets at 295 K, with their orbits in a magnetic field, in our DFT code (16 atoms): 92 s on 16 vCPUs (AMD EPYC).", "r²SCAN with spin–orbit coupling Fermi sheets at 295 K, with their orbits in a magnetic field, in our DFT code, in which at least one calculation stopped for want of memory: 602 s on 16 vCPUs (Intel Xeon).", "r²SCAN with spin–orbit coupling Fermi sheets at 295 K, with their orbits in a magnetic field, in our DFT code (16 atoms): 280 s on 16 vCPUs (Intel Xeon).", "r²SCAN Fermi sheets at 295 K, for the sum over their triangles, in our DFT code (16 atoms): 433 s on 16 vCPUs (AMD EPYC).", "PBEsol Fermi sheets at 295 K, for the sum over their triangles, in our DFT code (16 atoms): 47 s on 16 vCPUs (AMD EPYC).", "LAK Fermi sheets at 295 K, for the sum over their triangles, in our DFT code (16 atoms): 131 s on 16 vCPUs (Intel Xeon).", "HSE06 Fermi sheets at 295 K, for the sum over their triangles, in our DFT code (16 atoms): 404 s on 16 vCPUs (Intel Xeon).", "r²SCAN with spin–orbit coupling Fermi sheets at 295 K, for the sum over their triangles, in our DFT code (16 atoms): 487 s on 16 vCPUs (Intel Xeon)."]}